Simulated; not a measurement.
{"formula": "EuZr(BO3)2", "space_group": "R-3", "property": "effective masses", "method": {"name": "r²SCAN without spin–orbit coupling or phonons, as the bare bands' conductivity masses, averaged over each edge's carriers at 300 K", "program": "The DFT code and BoltzTraP2 26.3.1", "known_error": "We have no test on magnets or on bands as narrow as its holes', whose masses depend strongly on the functional, and whose real carriers often hop as small polarons."}, "notes": ["A carrier's mass is the harmonic mean over directions.", "The distance to the next band is the least at one k-point, among the states within 0.1 eV of the edge.", "A density-of-states mass is that of one band with both spins which would hold as many carriers.", "Spin–orbit coupling on its heavy atoms can change the masses markedly.", "The moments are held in their order, which a real crystal may have lost at 300 K. Another order, even of nearly the same energy, can halve or double a heavy mass.", "Values are capped at 50 mₑ. A heavier mass is only rough, and the interpolation's noise can make it far too light.", "r²SCAN puts europium's filled 4f states too high, so the holes here may be theirs where a real crystal's aren't.", "Coordinates of k are in the reciprocal axes of the conventional cell.", "The remaining notes are on the crystal's structure and ground state.", "r²SCAN can make the volume of a compound of divalent Eu 5% too small.", "r²SCAN puts europium's filled 4f states too high, so the real gap may be much wider than r²SCAN's.", "r²SCAN can choose the wrong magnetic order, or give one to a crystal that really has none."], "caution": "Some of these results are doubtful; see the notes after them.", "structure": {"cell": {"a": 5.043, "c": 16.598}, "sites": [["Eu", "3a", 0, 0, 0], ["Zr", "3b", 0, 0, 0.5], ["B", "6c", 0, 0, 0.2406], ["O", "18f", 0.038, 0.4247, 0.9083]], "relaxed_in": "r²SCAN", "starting_structure": "a calculated one, made by putting other elements into a structure from the Materials Project or the Crystallography Open Database and relaxing it with the learned potential PET-OMat"}, "values": {"electron_mass_mₑ": 1.7, "electron_masses_by_direction_mₑ": {"in the ab plane": 1.6, "along c": 1.7}, "electron_density_of_states_mass_mₑ": 2.0, "effective_density_of_conduction_states_at_300_K_per_cm3": 7.3e+19, "conduction_bottom_at": "zone-boundary point k = (0, 0.5, 1)", "distance_to_the_next_conduction_band_of_its_spin_eV": 0.33, "distance_to_the_conduction_bottom_of_the_other_spin_eV": 0.11, "hole_mass_mₑ": "over 50", "hole_masses_by_direction_mₑ": {"in the ab plane": "over 50", "along c": "over 50"}, "hole_density_of_states_mass_mₑ": "over 50", "valence_top_at": "zone-boundary point k = (0, 0.5, 1)", "distance_to_the_next_valence_band_of_its_spin_eV": 0.0, "distance_to_the_valence_top_of_the_other_spin_eV": "over 3"}, "ground_state": {"method": "r²SCAN", "program": "dft", "energy_above_hull_meV_per_atom": 0, "magnetic_order": "ferromagnetic", "kind_of_order_is_decided_in_this_method": false}, "notes_on_the_results": {"notes": ["Holes, whose edge lies at the zone-boundary point k = (0, 0.5, 1): 120 mₑ in the ab plane and 130 along c, with a harmonic mean of 120. Their density-of-states mass, that of one band with both spins which would hold as many carriers as all their valleys do, is 51 mₑ. At the edge's own wavevector, the next band of its spin lies 0.01 eV lower. Among the states within 0.1 eV of the edge, that vertical distance falls to zero. The other spin's edge lies about 4.50 eV lower.", "The gap of these bands, 0.69 eV, is well under HSE06's, 2.66, so their edges may be other states than the real ones, or have other shapes.", "The remaining notes are on the crystal's structure and ground state.", "The magnetic order is undecided, since the lowest states are too close to rank with confidence.", "The gap depends on the order: in r²SCAN and on the same k-points, another state, with opposed spins and no net moment, has a gap that is 0.06 eV wider."]}, "run_times": {"this_property": ["r²SCAN single point with band energies, 5 runs (10 atoms, 400 k-points, spin-polarised): from 7 s (bands at 20 k-points) to 16 s (bands at 320 k-points) on 16 vCPUs (AMD EPYC), summing to 62 s.", "BoltzTraP2, band interpolation and Boltzmann transport (10 atoms, 13 bands, 301 irreducible k-points): 14 s on 4 vCPUs (Intel Xeon).", "Together these used 17 vCPU-minutes."]}}